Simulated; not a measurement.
{"formula": "Pr2(CN2)3", "space_group": "C2/m", "property": "relaxed structure and formation energy", "method": {"name": "r²SCAN", "program": "our DFT code", "known_error": "On compounds of trivalent lanthanides with 4f in the core in our tests, it missed measured volumes by 1.5% and five formation enthalpies by 0.1 eV per atom on average. Its competing phases and elements may have used any of our builds. Put on one zero, their energies agreed within 0.13 meV per atom in nine of ten, but about one magnetic run in fifty ended in another state."}, "notes": ["A learned potential took the relaxation's first steps, and DFT finished it. No distortion of lower symmetry was looked for, except any that an order of spins or orbitals brings, so the crystal may be unstable against one.", "The hull is built from a list of measured and predicted phases of these elements, in the same method. Most of those were relaxed by a learned potential and then loosely by DFT, which in a few left the potential's cell as it was.", "A label such as C1 counts that element's sites, in the structure's order.", "The formation energy is relative to double hcp Pr, graphite and N₂ molecules.", "Pr is calculated as trivalent, with its 4f electrons held in the core, so their moment and levels are left out. Its PAW file is pslibrary's, regenerated with an added f projector that was set by agreement with VASP.", "Holding 4f in the core leaves false steps in formation energy from one lanthanide to the next. The energy above the hull mostly cancels these steps. A frozen 4f shell overstates the lanthanides' contraction. In our r²SCAN tests against measured cells, insulators' volumes were typically 2% too large with Pr or Nd and 1 to 2% too small with Dy to Tm, against 0.5% too large with Y, La or Lu.", "The gap in r²SCAN is usually too narrow, but the 4f levels that are left out, above all Pr's and Tb's, can really lie inside a wide gap, and make the real one narrower still."], "caution": "Some of these results are doubtful; see the notes after them.", "values": {"formation_energy_eV_per_atom": -0.869, "energy_above_hull_meV_per_atom": 0, "band_gap_eV": 2.8, "gap_is_direct": false, "least_direct_gap_eV": 2.89, "density_g_per_cm3": 4.18, "volume_Å3_per_atom": 14.53, "magnetic_order_without_4f_moments": "none", "dimensions_of_bonding": 3, "is_polar": false, "nearest_neighbours_Å": {"C–N": 1.21, "Pr–N": 2.47}, "neighbours": {"Pr": "7 N at 2.47 to 2.63 Å", "C1": "2 N at 1.22 Å (180° apart)", "C2": "2 N at 1.21 and 1.24 Å (178° apart)", "N1": "1 C at 1.22 Å and 2 Pr at 2.47 and 2.52 Å", "N2": "1 C at 1.24 Å and 3 Pr (2 at 2.58 and 1 at 2.63 Å)", "N3": "1 C at 1.21 Å and 2 Pr at 2.55 Å"}, "lowest_mixture_of_other_formulas": [{"formula": "N2", "space_group": "Pa-3", "share_of_atoms": 0.364, "formation_energy_eV_per_atom": -0.016, "structure_is_from": "the Materials Project"}, {"formula": "PrN", "space_group": "Fm-3m", "share_of_atoms": 0.364, "formation_energy_eV_per_atom": -1.501, "structure_is_from": "the Materials Project"}, {"formula": "C", "share_of_atoms": 0.273}], "energy_above_that_mixture_meV_per_atom": -318}, "structure": {"cell": {"a": 14.97, "b": 4.014, "c": 5.351, "beta": 96.3}, "sites": [["Pr", "4i", 0.1349, 0, 0.5737], ["C", "2a", 0, 0, 0], ["C", "4i", 0.3277, 0, 0.9044], ["N", "4i", 0.0108, 0, 0.23], ["N", "4i", 0.3109, 0, 0.6723], ["N", "4i", 0.3415, 0, 0.1318]], "relaxed_in": "r²SCAN", "before_relaxation": {"source": "a calculated one, made by putting other elements into a structure from the Materials Project or the Crystallography Open Database and relaxing it with the learned potential PET-OMat", "space_group": "C2/m", "cell": {"a": 15.067, "b": 4.011, "c": 5.387, "beta": 96.28}, "sites": [["Pr", "4i", 0.1341, 0, 0.5731], ["C", "2a", 0, 0, 0], ["C", "4i", 0.3274, 0, 0.9052], ["N", "4i", 0.0106, 0, 0.2304], ["N", "4i", 0.3108, 0, 0.6727], ["N", "4i", 0.3415, 0, 0.1329]]}}, "notes_on_the_results": {"notes": ["Through its 7 N, Pr shares edges with 5 Pr. That count leaves out C.", "Learned potentials relaxed some other structures of this formula and put them higher, and DFT didn't calculate them, so one may still be lower. The nearest is in space group R-3c, and is estimated to lie about 35 meV per atom higher.", "The relaxed crystal is itself among the listed phases, one built by analogy with a form of Ce₂C₃N₆.", "No moments survive from a start with parallel spins.", "The band gap is indirect, from the zone-boundary point k = (1, 0, 0) to a point near k = (1, 0.35, 0). The least direct gap lies at a point near k = (1, 0.34, 0). Here k is in the reciprocal axes of the conventional cell."]}, "run_times": {"relaxation_and_ground_state": ["Our DFT code, r²SCAN single point, 2 runs (11 atoms): 5 s (64 k-points, spin-polarised) and 8 s (240 k-points) on 4 vCPUs.", "Our DFT code, r²SCAN relaxation (11 atoms, 64 k-points, 5 steps): 30 s on 4 vCPUs (AMD EPYC 7R43).", "Our DFT code, r²SCAN single point with band energies, 3 runs (11 atoms, 64 k-points): from 4 s (bands at 14 k-points) to 11 s (bands at 110 k-points) on 4 vCPUs, summing to 24 s.", "Together these used 4.5 vCPU-minutes."]}}